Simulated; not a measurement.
{"title": "GaCH₃(g) → GaCH₃*, on AlN(000-1)-2×2 with Al adatoms", "sort": "adsorption of a growth species", "process": "epitaxy on AlN from the vapour, or its doping, pretreatment or contamination", "equation": "GaCH₃(g) → GaCH₃*", "surface": "AlN(000-1)-2×2 with Al adatoms: the face that ends in N, with one adatom over a hollow and one rest atom in each 2×2 unit. It is clean. In the equation, * marks a group on the surface.", "molecules": ["monomethylgallium"], "series": [{"series": "adsorption of a growth species, as the crystal changes (reaction: GaCH₃(g) → GaCH₃*; face: (000-1)-2×2 with metal adatoms; cover: none)", "what_changes": "the crystal", "here": "AlN"}, {"series": "adsorption of a growth species, as the face changes (reaction: GaCH₃(g) → GaCH₃*; crystal: AlN; cover: none)", "what_changes": "the face", "here": "(000-1)-2×2 with metal adatoms"}, {"series": "adsorption of a growth species, as the reaction changes (crystal: AlN; face: (000-1)-2×2 with metal adatoms; cover: none)", "what_changes": "the reaction", "here": "GaCH₃(g) → GaCH₃*"}], "method": {"slab": "The slab has 8 atomic layers, and was built at the bulk's r²SCAN+rVV10 lattice constants. Its lowest two layers are held, as is the underside's ending of H on three dangling bonds in four and NH₃ on the fourth. The top's reconstruction and cover were chosen, and weren't tested against others. For this record DFT relaxed all but the 45 held atoms of the slab's 120 (Al₅₁N₅₁H₁₈), in a periodic cell of 10.75 by 10.75 Å at 120° (1.00 nm²) that is 27.5 Å high.", "dft": "Plane-wave PAW DFT in our DFT code, with a cutoff of 510 eV (around which the plane waves fade out), a 2×2 mesh of k-points shifted from Γ by 0.5 and 0.5 of a step, Gaussian smearing of 0.02 eV and a dipole correction. Each gas is one molecule in a box, at the same cutoff. Structures were converged on r²SCAN+rVV10's own forces, to 0.03 eV/Å unless a doubt says otherwise, by our optimiser, in which a learned potential only chooses the next point. Each energy is then a single point with a search for lower electronic states, magnetic ones included. The values in HSE06-D3(BJ), rev-vdW-DF2, RPBE and ωB97M-V are such single points on r²SCAN+rVV10's structures, and not those methods' own minima or saddles. RPBE has no dispersion term, so can put a state that dispersion binds, as it does a large adsorbed molecule, far too high.", "search": "Where a state's sites or forms were searched, that was done with the potential PET-MAD (PET-MAD-S 1.6, learned from r²SCAN without spin), with D3(BJ) added. DFT relaxed the lowest few, and its lowest is given, passing over any that were seen to have split or swapped atoms. A lower form may exist."}, "known_errors": ["This sort of step hasn't been checked against measurements. Where 17 of our saddles' energies from the gas were set against experiments, mostly for small molecules on silicon and metals, r²SCAN+rVV10 was off by 0.38 eV on average (70% of their mean size), and too low in 16. On the same structures the error was 0.30 eV (55%) in rev-vdW-DF2, 0.28 eV (51%) in RPBE.", "On our structures, mostly of non-metals, VASP's single points repeated 133 of r²SCAN+rVV10's barriers to 0.008 eV on average (1% of their mean size), and 159 reaction energies to 0.012 eV (1%). A finer k-mesh moved such values by under 0.01 eV on average (under 1%), and by 0.17 eV at most.", "Energies are electronic ones, extrapolated to no smearing, with no zero-point, thermal or entropy terms and no spin–orbit coupling. They hold for this slab and coverage, and the slab's size wasn't varied for this case."], "values": [{"quantity": "adsorption energy", "definition": "The energy with the molecule in the lowest place that was found, less that of the surface and the molecule apart, so it's negative where it binds. No path from the gas was calculated.", "eV": {"r²SCAN+rVV10": -2.61, "HSE06-D3(BJ)": -2.74, "rev-vdW-DF2": -2.26, "RPBE": -1.67, "ωB97M-V": -2.39}, "agreement": "The slab's 4 methods with dispersion agree on the sign, and span 0.48 eV, or 18% of r²SCAN+rVV10's value. RPBE, without dispersion, has the same sign as r²SCAN+rVV10."}], "states": {"about": "All of these are r²SCAN+rVV10's, unless a key names another method. An atom's number is its place in the cell, and a bonded neighbour is any atom within about 1.3 times the sum of the covalent radii, which at a saddle can be a mere contact. A slab's gap and edges are those of the whole thin slab at its k-points, surface states and underside included, so they aren't the material's own. Those points omit Γ, so they can overstate even the slab's gap, and serve only to compare states. Where a molecule has no bound empty level, its LUMO is a state of its box. The dipole is the whole cell's, and is positive where its positive end is on top.", "each": [{"state": "the surface", "formula": "Al₅₁N₅₁H₁₈", "forms_relaxed_by_dft": 1, "gap_eV": {"r²SCAN+rVV10": 1.78, "HSE06-D3(BJ)": 2.39}, "band_edges_from_the_vacuum_eV": {"r²SCAN+rVV10": {"highest_filled": -4.39, "lowest_empty": -2.61}, "HSE06-D3(BJ)": {"highest_filled": -4.72, "lowest_empty": -2.34}}, "dipole_e_Å": 0.96}, {"state": "GaCH₃ in the gas", "formula": "GaCH₃", "bonded_neighbours_Å": {"Ga1": "C2 2.02", "C2": "H5 1.10, H3 1.10, H4 1.10, Ga1 2.02"}, "bader_charges_e": {"Ga1": 0.51, "C2": -0.47}, "homo_lumo_gap_eV": {"r²SCAN+rVV10": 3.1, "HSE06-D3(BJ)": 3.63}}, {"state": "GaCH₃ on the surface", "formula": "Al₅₁GaCH₂₁N₅₁", "forms_relaxed_by_dft": 8, "bonded_neighbours_Å": {"Ga121": "C122 2.06, N4 2.07, Al119 2.62", "C122": "H125 1.09, H124 1.09, H123 1.10, Ga121 2.06"}, "bader_charges_e": {"Ga121": 0.55, "C122": -0.46}, "gap_eV": {"r²SCAN+rVV10": 1.7, "HSE06-D3(BJ)": 2.18}, "band_edges_from_the_vacuum_eV": {"r²SCAN+rVV10": {"highest_filled": -4.51, "lowest_empty": -2.82}, "HSE06-D3(BJ)": {"highest_filled": -4.75, "lowest_empty": -2.56}}, "dipole_e_Å": 0.83, "positions_Å": "N4 4.47 1.65 16.37; Al119 2.75 4.49 17.41; Ga121 4.39 2.61 18.20; C122 6.13 2.04 19.13; H123 6.39 1.09 18.65; H124 6.83 2.86 18.94; H125 6.07 1.86 20.21"}]}, "run_times": ["relaxations with the learned potential PET-MAD and D3(BJ) (125 atoms): 194 s on 8 vCPUs (AMD EPYC).", "r²SCAN+rVV10 relaxation in our DFT code, with the learned potential PET-MAD choosing the steps, 10 runs (120 to 125 atoms): 69 to 407 s each on 16 vCPUs (AMD EPYC, Intel Xeon).", "r²SCAN+rVV10 single point in our DFT code, with a search for lower electronic states, 10 runs (120 to 125 atoms): 85 to 254 s each on 16 vCPUs (AMD EPYC, Intel Xeon).", "rev-vdW-DF2 single point in our DFT code, with a search for lower electronic states, 2 runs (120 to 125 atoms): 90 to 204 s each on 16 vCPUs (Intel Xeon).", "RPBE single point in our DFT code, with a search for lower electronic states, 2 runs (120 to 125 atoms): 54 to 55 s each on 16 vCPUs (AMD EPYC, Intel Xeon 6975P-C).", "HSE06-D3(BJ) single point in our DFT code, with a search for lower electronic states, 2 runs (120 to 125 atoms): 582 to 792 s each on 16 vCPUs (Intel Xeon).", "ωB97M-V single point in our DFT code, with a search for lower electronic states, 2 runs (120 to 125 atoms): 1,142 to 2,459 s each on 16 vCPUs (AMD EPYC, Intel Xeon).", "r²SCAN+rVV10 relaxation of a molecule in our DFT code, with the learned potential PET-MAD choosing the steps (5 atoms): 16 s on 8 vCPUs (AMD EPYC).", "r²SCAN+rVV10 single point of a molecule in our DFT code, with a search for lower electronic states (5 atoms): 24 s on 8 vCPUs (AMD EPYC).", "rev-vdW-DF2 single point of a molecule in our DFT code, with a search for lower electronic states (5 atoms): 12 s on 8 vCPUs (AMD EPYC).", "RPBE single point of a molecule in our DFT code, with a search for lower electronic states (5 atoms): 10 s on 8 vCPUs (AMD EPYC).", "HSE06-D3(BJ) single point of a molecule in our DFT code, with a search for lower electronic states (5 atoms): 21 s on 8 vCPUs (AMD EPYC).", "ωB97M-V single point of a molecule in our DFT code, with a search for lower electronic states (5 atoms): 65 s on 8 vCPUs (AMD EPYC)."]}